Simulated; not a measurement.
{"formula": "Nb3TeI3Cl4", "space_group": "P3m1", "property": "spin–orbit splittings at the band edges", "method": {"name": "r²SCAN with spin–orbit coupling", "program": "dft", "known_error": "In our tests on 11 semiconductors with no atom heavier than tellurium, r²SCAN's split-off energies were typically 5% under the measured ones (in Carrier and Wei, arXiv:cond-mat/0403409), while its gaps are usually too narrow, and its spin splittings have had only one test against measurement (Sakano et al., arXiv:1205.3005)."}, "notes": ["The bands, and so the gap, were made self-consistent with spin–orbit coupling, with no atom moved.", "Coordinates of k are in the reciprocal axes of the conventional cell."], "caution": "The crystal's structure or ground state is in some doubt; see the notes after the results.", "values": {"r²SCAN_gap_without_the_coupling_eV": 0.96, "r²SCAN_gap_with_the_coupling_eV": 0.91, "valence_top_at": "Γ", "conduction_bottom_at": "near k = (0.42, 0, 0)", "valence_spin_splitting_meV": 0, "valence_spin_splitting_coefficient_α_eV_Å": "under 0.05", "conduction_spin_splitting_meV": 2, "conduction_spin_splitting_coefficient_α_eV_Å": 0.07}, "structure": {"cell": {"a": 7.335, "c": 6.597}, "sites": [["Nb", "3d", 0.1333, 0.8667, 0], ["Te", "1a", 0, 0, 0.3164], ["I", "3d", 0.5024, 0.4976, 0.2416], ["Cl", "1b", "1/3", "2/3", 0.8132], ["Cl", "3d", 0.8387, 0.1613, 0.7667]], "relaxed_in": "r²SCAN+rVV10", "starting_structure": "a calculated one, made by putting other elements into a structure from the Materials Project or the Crystallography Open Database and relaxing it with the learned potential PET-OMat"}, "ground_state": {"method": "r²SCAN+rVV10", "program": "dft", "energy_above_hull_meV_per_atom": 47, "magnetic_order": "none"}, "notes_on_the_results": {"notes": ["Without the coupling, neither edge is a threefold level that lies clear of the other bands, so no split-off energy is given.", "Spins at the valence edge: the band's two branches lie within 1 meV of each other. Near Γ they have no splitting that is linear in k, or one with a coefficient under 0.05 eV Å. The fit gives about 0.042, which is too small to be resolved here.", "Spins at the conduction edge: the band's two branches lie 2.1 meV apart. The edge lies 0.082 Å⁻¹ from M, where time reversal makes them meet, and under 1 meV lower than the band there. Near M they part by 2αk, with a linear coefficient α of 0.07 eV Å along [0 1 0], under 0.05 roughly along [2 1 3], and next to nothing at right angles to both. The edge was found in a direction in which α is under 0.05 eV Å. The spins mix Rashba's pattern with Dresselhaus's. Their component along any one axis makes up at most 83% of their squared length, with each direction of k weighted by its splitting squared. The points that are equivalent to it, or nearly, have other axes, and over them all the share is 42%. Rashba's pattern makes up 49% of the spins' squared length, with the same weights.", "The remaining notes are on the crystal's structure and ground state.", "At its size, the gap in r²SCAN+rVV10 is typically 20 to 40% too narrow, by our tests, and can be under half the real one."]}, "run_times": {"this_property": ["r²SCAN single point, 2 runs (11 atoms): 14 s (36 k-points) and 18 s (150 k-points) on 4 vCPUs (Intel Xeon).", "r²SCAN single point with band energies, 2 runs (11 atoms, 5×5×5 k-mesh): 16 s (bands at 55 k-points) and 19 s (bands at 75 k-points) on 16 vCPUs (Intel Xeon).", "r²SCAN+SOC single point with band energies (11 atoms, 4×4×4 k-mesh, with a search for the band edges over many further k-points): 56 s on 16 vCPUs (Intel Xeon).", "Together these used 26 vCPU-minutes."]}}